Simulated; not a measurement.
{"material": "amorphous SiO₂/largely crystalline HfO₂ with an oxide layer of 75% Ag and 25% Mo", "family": "dipole layers between amorphous silica and largely crystalline hafnia", "design": {"dopant": "Mo", "codopant": "Ag", "share": 75}, "added_cations_1e14_per_cm2": {"Ag": 5.44, "Mo": 1.81}, "method": "Learned potentials made this structure. NEP89 quenched the two films, and PET-MAD relaxed them, and then, with every mass set to 25 u, melted the middle of the stack at 5000 K, held it at 3200 K for 4.5 ps, cooled it to 1400 K in 9 ps and then to 100 K, and relaxed it. r²SCAN at 500 eV (PAW, Γ point, dipole correction) then relaxed it for up to 12 steps, towards 0.12 eV/Å. Atoms tagged 0 stayed where the potentials put them, and those tagged 2 moved as one body. The undoped stacks' and crystalline oxides' values were calculated beforehand in the DFT code, with the same PAW files. A threshold shift is the vacuum step of a blank, which is the same stack with a layer of HfO₂, less this stack's.", "check_against_measurements": "This method missed its check: for six elements, differences between mean shifts were 0.32 V off, where 0.25 was allowed and predicting no change gives 0.44. That supports a large change's direction, and not its size. The other quantities are unchecked. No measured shift was compared for Ag. No measured shift was compared for Mo.", "limits": "There is no silicon channel, gate metal or fixed charge, and the layer was put at the interface by hand. The potentials have no explicit long-range electrostatics. PET-MAD's energies favour large dipoles more than r²SCAN's do, so it probably exaggerates differences between layers. The slab's free faces can set its gap. The melt's height is fixed by an assumed volume for each oxide, which the added thickness mostly repeats.", "note": "This is one small glass. Its step scatters from glass to glass by 0.6 to 1.2 V, depending on the layer, so only the mean of many is a prediction. A state's shares are as the DFT code divides it among the atoms, and another division would give other shares.", "zero_of_the_shifts": "The blank only adds HfO₂ to HfO₂, which should shift nothing, yet its vacuum step lies 0.26 ± 0.05 V from that of the stack with no layer, for an unknown cause. So the zero of these shifts is unsure by about that much, and those from the blank were mostly more negative than the measured ones.", "threshold_shift_of_all_cells_V": {"mean": -0.892, "standard_error": 0.084, "cells": 124, "mean_from_the_stack_with_no_layer": -0.617}, "r2SCAN": {"vacuum_step_hafnia_less_silica_eV": 0.139, "slab_gap_eV": 1.459, "highest_filled_state_shares": {"O": 0.54, "Si": 0.0, "Hf": 0.02, "Ag": 0.43, "Mo": 0.01}, "lowest_empty_state_shares": {"O": 0.36, "Si": 0.03, "Hf": 0.01, "Ag": 0.57, "Mo": 0.03}, "threshold_shift_V": -1.241, "largest_force_left_eV_per_angstrom": 0.066, "dopants": {"Ag": {"effective_coordination_number": 2.66, "oxygen_bond_angstrom": 2.284, "share_of_its_oxygens_on_Si": 0.36, "share_of_its_oxygens_on_Hf": 0.43}, "Mo": {"effective_coordination_number": 3.99, "oxygen_bond_angstrom": 1.787, "share_of_its_oxygens_on_Si": 0.12, "share_of_its_oxygens_on_Hf": 0.5}}, "Si_O_Si_bridges": 46, "oxygens_on_one_Si": 4, "O_O_bonds": 0}, "structure_from_the_learned_potentials": {"cell_angstrom": [10.5, 10.5, 29.0], "elements": "O Si O Si O O Si Si O Si O Si O O O O Si O O O O Si Si O O O Si O O O O O Si O O O O Si O O O O Si O O Si Si Si O O O Si O O Si O O O O O O Si Si O O O O O Si Si Si Si O O O O O Hf O Hf O Hf O O O O Hf O O O Hf O O O Hf Hf O O O O O Hf O O O Hf O O O O O Hf Hf Hf Hf Hf Hf O O Hf O O O O Hf Hf O Hf O O Hf O Hf O O O O Hf Hf Hf O O O O O O O Ag O Mo Ag Ag O O Ag O O O Ag Ag Mo", "tags": "11000111100000111010100001100110101010001001010000001100100111111111110012121112111122121221121111122122122212211212212221221212222211112212121111111111111111111", "positions_angstrom": [[2.72, 0.488, 12.888], [6.684, 1.132, 10.605], [5.775, 4.204, 5.494], [0.482, 7.724, 6.137], [7.397, 4.171, 7.504], [3.107, 4.098, 9.929], [3.682, 0.989, 11.632], [1.218, 8.106, 12.036], [3.309, 6.452, 15.17], [7.151, 4.893, 6.057], [1.87, 5.605, 8.372], [2.647, 4.184, 8.383], [4.549, 8.046, 6.395], [10.038, 4.964, 7.368], [6.751, 2.404, 9.573], [5.697, 5.968, 11.011], [5.741, 7.053, 9.848], [0.224, 9.252, 5.593], [7.286, 7.78, 9.854], [6.677, 8.81, 7.508], [3.289, 2.55, 11.778], [1.114, 0.074, 6.045], [10.056, 5.0, 5.737], [2.691, 8.866, 8.298], [0.391, 0.531, 7.413], [10.378, 7.214, 12.324], [2.725, 4.025, 11.498], [0.072, 7.45, 7.712], [1.223, 1.496, 5.264], [10.156, 5.753, 9.874], [0.19, 1.59, 12.146], [8.544, 4.627, 5.233], [3.124, 8.927, 9.849], [0.797, 4.043, 5.257], [9.391, 3.274, 10.491], [3.434, 2.932, 5.548], [6.862, 10.281, 9.732], [5.918, 7.465, 7.026], [4.088, 4.281, 7.647], [10.306, 6.548, 5.255], [2.342, 7.547, 13.037], [8.363, 1.619, 7.598], [0.286, 5.98, 8.393], [8.889, 6.333, 14.513], [2.669, 10.062, 6.098], [10.031, 6.038, 13.44], [9.507, 0.617, 8.221], [7.537, 9.067, 8.853], [5.611, 6.534, 8.318], [2.092, 7.518, 6.085], [8.942, 9.605, 8.325], [4.738, 3.371, 6.451], [8.009, 1.322, 11.566], [9.919, 0.934, 9.741], [7.131, 2.637, 7.988], [1.788, 3.089, 7.51], [9.366, 4.948, 12.386], [5.706, 2.26, 7.221], [6.842, 6.506, 6.089], [4.574, 8.2, 10.083], [3.231, 10.473, 10.412], [9.502, 1.75, 11.048], [2.519, 6.114, 13.833], [3.189, 5.056, 12.698], [0.961, 5.593, 14.089], [1.914, 8.099, 10.573], [5.329, 1.019, 11.528], [0.658, 9.581, 12.266], [1.083, 0.467, 12.954], [10.153, 4.583, 10.997], [1.808, 2.898, 5.873], [3.081, 8.616, 6.733], [0.33, 5.453, 18.11], [2.06, 8.965, 23.763], [5.534, 2.649, 19.664], [5.56, 8.963, 23.759], [3.765, 5.273, 18.171], [0.357, 6.822, 19.603], [7.308, 0.215, 18.121], [3.811, 2.566, 23.325], [2.066, 2.673, 19.974], [3.808, 1.496, 19.588], [0.307, 2.982, 18.113], [7.484, 2.934, 18.083], [3.813, 4.035, 21.934], [7.312, 4.034, 21.944], [5.556, 4.091, 18.13], [2.069, 6.522, 23.708], [7.351, 8.202, 18.094], [0.31, 4.038, 21.947], [7.31, 2.561, 23.33], [2.234, 7.91, 19.5], [5.523, 7.95, 19.845], [9.06, 6.521, 23.715], [3.92, 6.687, 19.583], [0.298, 1.558, 19.645], [2.516, 9.126, 16.174], [4.449, 7.69, 17.56], [2.047, 5.417, 20.105], [2.064, 3.714, 23.755], [7.314, 1.309, 21.744], [5.677, 9.414, 18.389], [3.819, 6.563, 21.749], [0.303, 1.312, 21.749], [0.25, 8.199, 18.007], [5.563, 5.152, 22.232], [0.308, 9.284, 21.95], [7.313, 6.562, 21.753], [5.771, 3.927, 16.173], [3.809, 9.283, 21.943], [9.058, 3.713, 23.763], [9.081, 4.113, 18.554], [2.074, 4.063, 18.528], [3.812, 7.814, 23.336], [1.899, 9.514, 18.279], [0.31, 7.817, 23.343], [9.06, 5.154, 22.239], [1.952, 0.14, 20.064], [5.562, 1.27, 23.695], [7.311, 7.814, 23.339], [3.809, 1.308, 21.744], [7.41, 5.428, 18.099], [7.313, 9.281, 21.945], [5.562, 6.519, 23.709], [9.025, 9.39, 18.422], [0.309, 2.566, 23.333], [5.606, 0.17, 20.083], [5.561, 10.397, 22.226], [0.312, 6.564, 21.758], [9.058, 8.965, 23.767], [2.059, 10.401, 22.232], [5.558, 3.711, 23.756], [7.31, 6.786, 19.599], [5.276, 9.706, 16.297], [8.459, 9.673, 13.541], [9.098, 7.913, 19.874], [2.059, 1.274, 23.7], [9.059, 10.401, 22.233], [7.311, 1.584, 19.625], [2.064, 5.154, 22.233], [3.643, 2.798, 17.989], [9.057, 1.27, 23.706], [4.777, 8.38, 14.215], [5.606, 5.404, 20.03], [9.061, 0.158, 20.067], [1.125, 4.211, 11.488], [9.098, 5.416, 20.11], [7.876, 8.119, 12.139], [3.768, 10.404, 18.302], [9.168, 0.035, 14.865], [6.136, 1.682, 16.221], [5.228, 7.117, 12.717], [8.224, 1.439, 15.163], [0.274, 0.221, 18.099], [7.026, 5.008, 12.575], [9.082, 2.703, 20.006], [0.479, 0.49, 14.462], [9.102, 9.457, 16.248], [10.02, 6.855, 16.352], [7.272, 5.125, 15.384], [4.102, 8.375, 15.857]]}, "structure_after_r2SCAN": {"cell_angstrom": [10.5, 10.5, 29.0], "elements": "O Si O Si O O Si Si O Si O Si O O O O Si O O O O Si Si O O O Si O O O O O Si O O O O Si O O O O Si O O Si Si Si O O O Si O O Si O O O O O O Si Si O O O O O Si Si Si Si O O O O O Hf O Hf O Hf O O O O Hf O O O Hf O O O Hf Hf O O O O O Hf O O O Hf O O O O O Hf Hf Hf Hf Hf Hf O O Hf O O O O Hf Hf O Hf O O Hf O Hf O O O O Hf Hf Hf O O O O O O O Ag O Mo Ag Ag O O Ag O O O Ag Ag Mo", "tags": "11000111100000111010100001100110101010001001010000001100100111111111110012121112111122121221121111122122122212211212212221221212222211112212121111111111111111111", "positions_angstrom": [[2.8, 0.463, 12.887], [6.718, 1.131, 10.601], [5.775, 4.204, 5.494], [0.482, 7.724, 6.137], [7.397, 4.171, 7.504], [3.14, 4.095, 9.905], [3.724, 0.949, 11.612], [1.282, 8.063, 12.021], [3.517, 6.367, 15.054], [7.151, 4.893, 6.057], [1.87, 5.605, 8.372], [2.647, 4.184, 8.383], [4.549, 8.046, 6.395], [10.038, 4.964, 7.368], [6.768, 2.41, 9.571], [5.804, 5.9, 10.97], [5.795, 7.03, 9.851], [0.224, 9.252, 5.593], [7.311, 7.786, 9.845], [6.677, 8.81, 7.508], [3.276, 2.494, 11.699], [1.114, 0.074, 6.045], [10.056, 5.0, 5.737], [2.691, 8.866, 8.298], [0.391, 0.531, 7.413], [10.439, 7.196, 12.344], [2.748, 3.987, 11.464], [0.072, 7.45, 7.712], [1.223, 1.496, 5.264], [10.151, 5.738, 9.866], [0.243, 1.55, 12.136], [8.544, 4.627, 5.233], [3.157, 8.879, 9.845], [0.797, 4.043, 5.257], [9.42, 3.252, 10.501], [3.434, 2.932, 5.548], [6.864, 10.296, 9.704], [5.918, 7.465, 7.026], [4.088, 4.281, 7.647], [10.306, 6.548, 5.255], [2.418, 7.495, 13.0], [8.363, 1.619, 7.598], [0.286, 5.98, 8.393], [8.983, 6.314, 14.521], [2.669, 10.062, 6.098], [10.115, 6.003, 13.444], [9.507, 0.617, 8.221], [7.537, 9.067, 8.853], [5.611, 6.534, 8.318], [2.092, 7.518, 6.085], [8.942, 9.605, 8.325], [4.738, 3.371, 6.451], [8.046, 1.298, 11.552], [9.95, 0.929, 9.73], [7.131, 2.637, 7.988], [1.788, 3.089, 7.51], [9.416, 4.939, 12.391], [5.706, 2.26, 7.221], [6.842, 6.506, 6.089], [4.603, 8.157, 10.08], [3.274, 10.419, 10.408], [9.544, 1.726, 11.055], [2.614, 6.064, 13.793], [3.252, 5.002, 12.643], [1.055, 5.548, 14.067], [1.954, 8.03, 10.547], [5.366, 1.017, 11.52], [0.761, 9.556, 12.215], [1.163, 0.432, 12.934], [10.171, 4.569, 10.996], [1.808, 2.898, 5.873], [3.081, 8.616, 6.733], [0.699, 5.174, 18.035], [2.44, 8.661, 23.691], [5.888, 2.344, 19.656], [5.94, 8.659, 23.687], [4.122, 5.011, 18.101], [0.724, 6.529, 19.54], [7.68, -0.068, 18.066], [4.191, 2.262, 23.253], [2.441, 2.381, 19.889], [4.177, 1.193, 19.542], [0.68, 2.696, 18.039], [7.803, 2.681, 18.067], [4.193, 3.731, 21.862], [7.693, 3.73, 21.871], [5.887, 3.774, 18.132], [2.449, 6.218, 23.636], [7.718, 7.921, 18.013], [0.69, 3.734, 21.875], [7.69, 2.257, 23.258], [2.61, 7.612, 19.431], [5.866, 7.643, 19.709], [9.44, 6.217, 23.643], [4.27, 6.396, 19.528], [0.666, 1.272, 19.58], [2.808, 9.028, 16.125], [4.766, 7.452, 17.366], [2.408, 5.115, 20.03], [2.444, 3.41, 23.683], [7.694, 1.005, 21.672], [6.053, 9.148, 18.302], [4.199, 6.259, 21.677], [0.683, 1.008, 21.677], [0.616, 7.924, 17.962], [5.943, 4.848, 22.159], [0.688, 8.98, 21.878], [7.693, 6.258, 21.681], [6.083, 3.662, 16.146], [4.189, 8.979, 21.871], [9.438, 3.408, 23.691], [9.449, 3.814, 18.49], [2.443, 3.774, 18.456], [4.192, 7.51, 23.264], [2.251, 9.234, 18.236], [0.69, 7.513, 23.271], [9.44, 4.849, 22.167], [2.32, -0.152, 19.998], [5.942, 0.965, 23.623], [7.691, 7.51, 23.267], [4.189, 1.004, 21.672], [7.849, 5.185, 17.969], [7.693, 8.977, 21.873], [5.942, 6.215, 23.637], [9.394, 9.11, 18.373], [0.689, 2.261, 23.261], [5.982, -0.14, 20.007], [5.942, 10.093, 22.154], [0.693, 6.26, 21.686], [9.438, 8.661, 23.695], [2.439, 10.097, 22.16], [5.938, 3.407, 23.684], [7.687, 6.495, 19.508], [5.621, 9.559, 16.215], [8.602, 9.646, 13.523], [9.459, 7.621, 19.804], [2.439, 0.969, 23.628], [9.439, 10.097, 22.161], [7.677, 1.292, 19.569], [2.444, 4.85, 22.161], [4.053, 2.519, 17.936], [9.437, 0.966, 23.634], [4.888, 8.4, 14.064], [6.003, 5.098, 19.922], [9.44, -0.13, 20.004], [1.154, 4.196, 11.444], [9.469, 5.12, 20.03], [7.876, 7.918, 12.379], [4.134, 10.117, 18.254], [9.345, -0.107, 14.903], [6.173, 1.388, 16.108], [5.286, 7.051, 12.651], [8.431, 1.276, 15.33], [0.638, -0.054, 18.032], [7.009, 4.956, 12.762], [9.457, 2.408, 19.93], [0.614, 0.434, 14.452], [9.405, 9.203, 16.194], [10.079, 6.492, 16.464], [7.49, 4.976, 15.423], [4.374, 8.28, 15.773]]}, "run_times": ["melt and quench of 2 cells with the learned potential PET-MAD, 64 runs (161 atoms): 1,907 to 6,423 s each on 4 vCPUs (AMD EPYC, Intel Xeon).", "r²SCAN relaxation, 124 runs (161 atoms): 119 to 1,151 s each on 16 vCPUs (AMD EPYC, Intel Xeon).", "HSE06 single point, 4 runs (161 atoms): 482 to 932 s each on 16 vCPUs (AMD EPYC, Intel Xeon)."]}